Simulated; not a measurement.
{"reaction": "SbMe2(NMe2) → SbMe2 + NMe2", "what": "Loss of NMe2 from (dimethylamido)dimethylantimony as a radical, in the gas", "ligands": {"Me": "methyl", "NMe2": "dimethylamido"}, "about": "Each species is calculated as one uncharged molecule in vacuum, in its lowest form found, whatever its form in a real solid, liquid or vapour. Molecules are chosen to fill series, and some have never been made.", "series": ["Loss of NMe2 from MMe2(NMe2) as a radical, in the gas", "Loss of X from SbMe2X as a radical, in the gas", "Loss of NMe2 from Sb(NMe2)Z2 as a radical, in the gas"], "method": {"program": "The DFT code, in Gaussian basis sets, with all electrons and scalar relativity (X2C).", "structures": "Shapes, conformers and spins were searched with the learned potential OrbMol-v2. The lowest few of each spin were then relaxed in PBE0-D3(BJ), which also gave the harmonic vibrations. That used x2c-TZVPPall on C and H, and the energies' basis on other atoms.", "energies": "Single points on those structures, each with a search for lower electronic states, in x2c-TZVPPall (quadruple zeta from K on) with added diffuse functions, and with no counterpoise correction. Open shells are unrestricted, and so is a singlet where that lowers it. Each species has the spin that is lowest in ωB97M-V, which is the main method. ωB97M(2) is a double hybrid.", "CCSD(T)": "On restricted Hartree–Fock orbitals, in x2c-TZVPPall, plus MP2's change on going to x2c-QZVPPall with added diffuse functions. Hf to Hg instead have cc-pwCVTZ-PP and cc-pwCVQZ-PP, with core potentials. The valence is correlated, with any shells just under it, and the rest is frozen. It isn't extrapolated to a complete basis.", "thermal_terms": "An ideal gas at 1 bar, of rigid rotors with PBE0-D3(BJ)'s unscaled harmonic vibrations. The entropy of modes under about 100 cm⁻¹ is damped by Grimme's formula. Only one conformer counts, so entropies and free energies of floppy molecules are rough. All the methods share these terms, and the spin–orbit shift.", "charges_and_bond_orders": "Intrinsic charges and spin populations come from the DFT code's own form of intrinsic atomic orbitals, and bond orders are Wiberg–Mayer indices in similar orbitals.", "spin_orbit_coupling": "Its shift is that of self-consistent two-component PBE0, in a triple-zeta basis with spin–orbit core potentials on heavy atoms. A light degenerate radical has its first-order lowering instead, and a free F, Cl or Br atom has its hydride's shift plus that lowering (an atom's from the DFT code's built-in PBE atom)."}, "check_against_measurements": "This reaction counts as unchecked, as the check had too few cases like it. On 36 measured main-group bond enthalpies (nearly all to H, halogens or alkyls, and none of them to Ga or In), ωB97M-V is off by a mean of 10 kJ/mol (3.1%), and passes the marks that were set beforehand.", "check_of_the_search": "Of 139 random reactions that were searched again, with 2.5 times the effort and other random starts, 0 of 263 species and 2 of 32 saddles came out over 4 kJ/mol lower. The largest fall in a barrier was 41 kJ/mol (13%). The reaction enthalpies moved by a mean of 0.1 kJ/mol (0.04%). That leaves out 1 whose repeat hadn't ended.", "products_less_reactants": {"enthalpy_at_298_K_kJ_per_mol": {"ωB97M-V": 218.5, "PBE0-D3(BJ)": 209.2, "r²SCAN-D4": 196.2, "ωB97M(2)": 229.8, "CCSD(T)": 225.6}, "agreement": "The 5 values agree on its sign. They span 34 kJ/mol, or 15% of ωB97M-V's.", "its_parts_kJ_per_mol": {"ωB97M-V electronic energy": 230.6, "spin–orbit shift": -1.0, "PBE0-D3(BJ) zero-point energy": -13.4, "heating to 298 K": 2.3}, "PBE0-D3(BJ)_entropy_at_298_K_J_per_mol_K": 180, "ωB97M-V_Gibbs_energy_at_1_bar_kJ_per_mol": {"298 K": 165, "500 K": 128, "700 K": 92}, "D3(BJ)_dispersion's_part_of_PBE0's_value_kJ_per_mol": 15.7}, "the_broken_bond_in_PBE0-D3(BJ)": {"ligand": "NMe2", "distances_Å": {"Sb–N": 2.04}, "bond_order": 0.84, "relaxed_force_constant_N_per_m": 239, "ligand's_intrinsic_charge_e": -0.36, "ligand's_Bader_charge_e": -0.53, "electronic_energy_to_part_the_unrelaxed_fragments_kJ_per_mol": 223, "their_relaxation_afterwards_kJ_per_mol": {"the rest": -1, "the ligand": -2}}, "ceilings_on_the_rate": {"method": "A rough ceiling, as no path was searched: the equilibrium constant, times the rate at which the two products would rejoin if every collision of hard spheres 5 Å across did so, and at most kT/h. A barrier to rejoining, a change of spin or the need to line up makes the real rate lower, perhaps by powers of ten. It's the forward rate alone, in the high-pressure limit, so a small molecule at a reactor's pressure can be far slower, and a surface far faster. The rates aren't checked against measurements, and an error of 10 kJ/mol changes one 8-fold at 300 °C. The methods share their entropies, whose error can be tenfold too, and isn't in the spread.", "200 °C": {"log10_of_the_rate_per_s": {"ωB97M-V": -4.9, "PBE0-D3(BJ)": -3.8, "r²SCAN-D4": -2.4, "ωB97M(2)": -6.1, "CCSD(T)": -5.6}, "spread_across_methods_in_powers_of_ten": 3.7, "in_ωB97M-V": {"set_by": "the products' parting", "ΔH_kJ_per_mol": 217, "log10_of_the_prefactor_of_exp(−ΔH/RT)_per_s": 19.1}}, "300 °C": {"log10_of_the_rate_per_s": {"ωB97M-V": -0.7, "PBE0-D3(BJ)": 0.1, "r²SCAN-D4": 1.3, "ωB97M(2)": -1.7, "CCSD(T)": -1.4}, "spread_across_methods_in_powers_of_ten": 3.1, "in_ωB97M-V": {"set_by": "the products' parting", "ΔH_kJ_per_mol": 216, "log10_of_the_prefactor_of_exp(−ΔH/RT)_per_s": 19.0}}, "400 °C": {"log10_of_the_rate_per_s": {"ωB97M-V": 2.2, "PBE0-D3(BJ)": 2.9, "r²SCAN-D4": 3.9, "ωB97M(2)": 1.3, "CCSD(T)": 1.7}, "spread_across_methods_in_powers_of_ten": 2.6, "in_ωB97M-V": {"set_by": "the products' parting", "ΔH_kJ_per_mol": 215, "log10_of_the_prefactor_of_exp(−ΔH/RT)_per_s": 18.9}}}, "species": [{"species": "SbMe2(NMe2)", "name": "(dimethylamido)dimethylantimony", "formula": "C4H12NSb", "spin": "singlet", "starts_relaxed": {"by the learned potential": 24, "by DFT, until clearly higher": 2}, "in_PBE0-D3(BJ)": {"bonds_to_the_centre": [{"ligand": "Me", "count": 1, "distances_Å": {"Sb–C": 2.149}, "bond_order": 0.94, "relaxed_force_constant_N_per_m": 211, "ligand's_intrinsic_charge_e": -0.25}, {"ligand": "Me", "count": 1, "distances_Å": {"Sb–C": 2.162}, "bond_order": 0.91, "relaxed_force_constant_N_per_m": 199, "ligand's_intrinsic_charge_e": -0.26}, {"ligand": "NMe2", "count": 1, "distances_Å": {"Sb–N": 2.04}, "bond_order": 0.84, "relaxed_force_constant_N_per_m": 239, "ligand's_intrinsic_charge_e": -0.36}], "angles_degrees": {"C–Sb–C": [94], "C–Sb–N": [95, 100]}, "centre's_charge_e": {"intrinsic": 0.88, "Bader": 1.27}, "dipole_moment_D": 0.79, "highest_filled_level_eV": -6.0, "orbital_gap_eV": 5.72, "zero_point_energy_kJ_per_mol": 403.8, "entropy_at_298_K_J_per_mol_K": 421, "strongest_harmonic_infrared_bands_[cm⁻¹,km/mol]": [[528, 35], [984, 89], [1232, 58], [2947, 197], [3022, 114]], "atoms_Å": "Sb 0.000 0.000 0.000; C -1.243 -1.724 0.318; H -1.476 -2.218 -0.625; H -2.172 -1.407 0.791; H -0.726 -2.419 0.979; C -1.053 0.612 -1.786; H -2.040 0.979 -1.502; H -0.513 1.415 -2.287; H -1.168 -0.231 -2.467; C 2.792 -0.310 -0.943; N 1.544 -1.030 -0.848; C 1.298 -1.833 -2.018; H 2.958 0.289 -0.046; H 2.847 0.363 -1.815; H 3.627 -1.017 -1.030; H 0.372 -2.401 -1.914; H 1.235 -1.246 -2.949; H 2.111 -2.559 -2.149"}}, {"species": "SbMe2", "name": "dimethylantimony", "formula": "C2H6Sb", "spin": "doublet", "⟨S²⟩_in_ωB97M-V": 0.754, "starts_relaxed": {"by the learned potential": 16, "by DFT, until clearly higher": 1}, "in_PBE0-D3(BJ)": {"bonds_to_the_centre": [{"ligand": "Me", "count": 2, "distances_Å": {"Sb–C": 2.16}, "bond_order": 0.97, "relaxed_force_constant_N_per_m": 205, "ligand's_intrinsic_charge_e": -0.23}], "angles_degrees": {"C–Sb–C": [93]}, "centre's_charge_e": {"intrinsic": 0.46, "Bader": 0.7}, "centre's_intrinsic_spin_population": 1.01, "dipole_moment_D": 0.82, "highest_filled_level_eV": -5.53, "orbital_gap_eV": 3.17, "zero_point_energy_kJ_per_mol": 187.7, "entropy_at_298_K_J_per_mol_K": 322, "strongest_harmonic_infrared_bands_[cm⁻¹,km/mol]": [[522, 40], [838, 24], [1455, 16], [3054, 23], [3163, 12]], "atoms_Å": "Sb 0.000 0.000 0.000; C 1.793 -0.312 -1.163; H 2.605 0.291 -0.754; H 2.077 -1.364 -1.120; H 1.621 -0.027 -2.200; C 0.912 -0.697 1.830; H 0.193 -0.646 2.646; H 1.244 -1.728 1.705; H 1.774 -0.073 2.070"}}, {"species": "NMe2", "name": "dimethylaminyl radical", "formula": "C2H6N", "smiles": "C[N]C", "spin": "doublet", "⟨S²⟩_in_ωB97M-V": 0.754}], "run_times": ["search over shapes, conformers and spins, with the learned potential OrbMol-v2, 3 runs (9 to 18 atoms): 11 to 66 s each on 4 vCPUs (AMD EPYC).", "PBE0-D3(BJ) relaxations and vibrations, in the DFT code (18 atoms): 190 s on 8 vCPUs (AMD EPYC).", "single points in four functionals, with PBE0's charges and bond orders, in the DFT code (18 atoms): 116 s on 8 vCPUs (AMD EPYC).", "PBE0-D3(BJ) relaxations and vibrations, in the DFT code, 2 runs (9 atoms): 16 to 82 s each on 4 vCPUs (AMD EPYC).", "single points in four functionals, with PBE0's charges and bond orders, in the DFT code, 2 runs (9 atoms): 31 to 71 s each on 4 vCPUs (AMD EPYC).", "PBE0 single points without and with spin–orbit coupling, in the DFT code, 3 runs (9 to 18 atoms): 18 to 23 s each on 4 vCPUs (AMD EPYC).", "CCSD(T) in a triple-zeta basis, and MP2 in a quadruple-zeta one, in the DFT code (18 atoms): 217 s on 16 vCPUs (AMD EPYC).", "CCSD(T) in a triple-zeta basis, and MP2 in a quadruple-zeta one, in the DFT code, 2 runs (9 atoms): 28 to 71 s each on 8 vCPUs (AMD EPYC, Intel Xeon).", "PBE0-D3(BJ) single points of the two unrelaxed fragments, in the DFT code (9 atoms): 7 s on 4 vCPUs (AMD EPYC)."]}